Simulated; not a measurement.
{"formula": "Ba3Ir4Zn2", "space_group": "C2/m", "property": "relaxed structure and formation energy", "method": {"name": "r²SCAN", "program": "dft", "known_error": "On alloys and other crystals with few anions or none in our tests, it missed measured formation enthalpies by 0.05 eV per atom and volumes by 1.5% on average. Its competing phases and elements may have used any of our builds. Put on one zero, their energies agreed within 0.13 meV per atom in nine of ten, but about one magnetic run in fifty ended in another state."}, "notes": ["A learned potential took the relaxation's first steps, and DFT finished it. No distortion of lower symmetry was looked for, except any that an order of spins or orbitals brings, so the crystal may be unstable against one.", "The values with spin–orbit coupling rest on a further run, with no atom moved and the spins started along c. All the others leave it out.", "The hull is built from a list of measured and predicted phases of these elements, in the same method. Most of those were relaxed by a learned potential and then loosely by DFT, which in a few left the potential's cell as it was.", "In our tests the cohesive energies of 22 transition metals missed by 0.4 eV per atom on average, and a compound carries its elements' errors in proportion.", "The states at the Fermi level are averaged over about 0.1 eV.", "A label such as Ba1 counts that element's sites, in the structure's order.", "The formation energy is relative to bcc Ba, fcc Ir and hcp Zn.", "Our list of phases has no other structure of this formula, so none was compared.", "The magnetic orders were compared without spin–orbit coupling, which is strong on Ir, and can change which is lowest."], "caution": "Some of these results are doubtful; see the notes after them.", "structure": {"cell": {"a": 11.605, "b": 4.467, "c": 8.795, "beta": 106.39}, "sites": [["Ba", "2a", 0, 0, 0], ["Ba", "4i", 0.3744, 0, 0.6267], ["Ir", "4i", 0.0825, 0, 0.6286], ["Ir", "4i", 0.2347, 0, 0.9223], ["Zn", "4i", 0.3302, 0, 0.2268]], "relaxed_in": "r²SCAN", "before_relaxation": {"source": "a calculated one from the Alexandria database", "space_group": "C2/m", "cell": {"a": 11.797, "b": 4.479, "c": 8.796, "beta": 104.79}, "sites": [["Ba", "2a", 0, 0, 0], ["Ba", "4i", 0.3715, 0, 0.6237], ["Ir", "4i", 0.0773, 0, 0.6328], ["Ir", "4i", 0.2393, 0, 0.9244], ["Zn", "4i", 0.3365, 0, 0.2266]]}}, "values": {"formation_energy_eV_per_atom": -0.302, "energy_above_hull_meV_per_atom": 60, "cohesive_energy_eV_per_atom": 4.47, "band_gap_eV": 0.0, "states_at_fermi_level_per_eV_per_atom": 0.6, "unenhanced_sommerfeld_coefficient_mJ_per_K2_per_mol_of_atoms": 1.42, "density_g_per_cm3": 9.96, "volume_Å3_per_atom": 24.3, "magnetic_order": "ferromagnetic", "kind_of_order_is_decided_in_this_method": false, "net_moment_μB_per_formula_unit": 1.03, "formation_energy_with_spin_orbit_eV_per_atom": -0.299, "band_gap_with_spin_orbit_eV": 0.0, "states_at_fermi_level_with_spin_orbit_per_eV_per_atom": 0.59, "dimensions_of_bonding": 3, "is_polar": false, "nearest_neighbours_Å": {"Ir–Ir": 2.52, "Ir–Zn": 2.59, "Ba–Ir": 2.99}, "neighbours": {"Ba1": "8 Ir (2 at 2.99, 2 at 3.65 and 4 at 3.71 Å, the nearest two 180° apart), 6 Zn (2 at 3.79 and 4 at 3.88 Å) and 4 Ba at 3.90 Å", "Ba2": "6 Ir at 3.29 to 3.43 Å, 4 Zn (1 at 3.31, 1 at 3.41 and 2 at 3.74 Å) and 4 Ba (2 at 3.83 and 2 at 3.90 Å)", "Ir1": "2 Ir at 2.52 and 2.69 Å, 2 Zn at 2.63 Å and 6 Ba at 3.29 to 3.65 Å", "Ir2": "3 Ir (2 at 2.59 and 1 at 2.69 Å), 3 Zn at 2.59 Å and 4 Ba (1 at 2.99, 1 at 3.43 and 2 at 3.71 Å)", "Zn": "5 Ir (3 at 2.59 and 2 at 2.63 Å) and 7 Ba at 3.31 to 3.88 Å [distorted icosahedron]"}, "lowest_mixture_of_other_formulas": [{"formula": "BaIr2", "space_group": "P4_332", "share_of_atoms": 0.5, "formation_energy_eV_per_atom": -0.362, "structure_is_by_analogy": true}, {"formula": "BaIrZn3", "space_group": "Imma", "share_of_atoms": 0.278, "formation_energy_eV_per_atom": -0.393, "structure_is_from": "OQMD"}, {"formula": "Ba2IrZn", "space_group": "R3m", "share_of_atoms": 0.222, "formation_energy_eV_per_atom": -0.323, "structure_is_from": "OQMD"}], "energy_above_that_mixture_meV_per_atom": 60}, "notes_on_the_results": {"notes": ["The relaxed crystal is itself among the listed phases, one from Alexandria.", "The magnetic order is undecided, since the lowest states are too close to rank with confidence. DFT often gives a metal weak moments that the real one lacks, so this one's may not be real.", "Spin–orbit coupling takes its largest spin moment from 0.35 to 0.21 μB."]}, "run_times": {"relaxation_and_ground_state": ["The learned potential PET-MAD, first guess at the structure, which DFT may not use (9 atoms): 13 s on 4 vCPUs (AMD EPYC).", "r²SCAN single point, 2 runs (9 atoms): 15 s (180 k-points, light settings) and 16 s (50 k-points, spin-polarised) on 4 vCPUs (AMD EPYC).", "r²SCAN single point, 29 runs (spin-polarised): from 10 s (9 atoms, 180 k-points, light settings) to 31 s (18 atoms, 240 k-points) on 16 vCPUs (AMD EPYC), summing to 8.2 min.", "r²SCAN relaxation (9 atoms, 200 k-points, spin-polarised, 6 steps): 39 s on 16 vCPUs (AMD EPYC).", "r²SCAN single point, 2 runs (9 atoms, 180 k-points, spin-polarised, light settings): 59 to 63 s each on 16 vCPUs (AMD EPYC).", "r²SCAN single point with band energies (9 atoms, 480 k-points, bands at 264 k-points, spin-polarised): 33 s on 16 vCPUs (AMD EPYC).", "r²SCAN single point with density of states (9 atoms, 108 k-points, 864-point k-mesh for the density of states, spin-polarised): 21 s on 16 vCPUs (AMD EPYC).", "r²SCAN+SOC single point with density of states (9 atoms, 108 k-points, 864-point k-mesh for the density of states): 1.7 min on 16 vCPUs (AMD EPYC).", "Together these used 3.7 vCPU-hours."]}}